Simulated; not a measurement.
{"formula": "FeRh5Ga2", "space_group": "I4/mmm", "property": "relaxed structure and formation energy", "method": {"name": "r²SCAN", "program": "dft", "known_error": "On magnetic metals in our tests, it missed measured formation enthalpies by 0.08 eV per atom and volumes by 2% on average. Its competing phases and elements may have used any of our builds. Put on one zero, their energies agreed within 0.13 meV per atom in nine of ten, but about one magnetic run in fifty ended in another state."}, "notes": ["A learned potential took the relaxation's first steps, and DFT finished it. No distortion of lower symmetry was looked for, except any that an order of spins or orbitals brings, so the crystal may be unstable against one.", "The hull is built from a list of measured and predicted phases of these elements, in the same method. Most of those were relaxed by a learned potential and then loosely by DFT, which in a few left the potential's cell as it was.", "In our tests the cohesive energies of 22 transition metals missed by 0.4 eV per atom on average, and a compound carries its elements' errors in proportion.", "The states at the Fermi level are averaged over about 0.1 eV.", "A label such as Rh1 counts that element's sites, in the structure's order.", "The formation energy is relative to ferromagnetic bcc Fe, fcc Rh and α-Ga.", "Our list of phases has no other structure of this formula, so none was compared.", "r²SCAN puts the magnetic metals Cr, Fe and Co too low in energy beside many of their compounds, so one that has been made can seem unstable, most of all where that element is among its competing phases. In our tests, the formation energies of CoSb, Co₂P, Zr₂Co, HfCo₂, FeGe, FeSi and Cr₃Si lay about 0.1 to 0.2 eV per atom above measured ones, but those of Pt's alloys with Cr or Fe (CrPt₃, FePt, FePt₃ and Fe₃Pt) lay about as far below.", "r²SCAN can give a metal moments that are too large, or that the real one lacks, and can choose the wrong order."], "caution": "Some of these results are doubtful; see the notes after them.", "structure": {"cell": {"a": 3.991, "c": 13.653}, "sites": [["Fe", "2a", 0, 0, 0], ["Rh", "2b", 0, 0, 0.5], ["Rh", "8g", 0, 0.5, 0.1311], ["Ga", "4e", 0, 0, 0.2491]], "relaxed_in": "r²SCAN", "before_relaxation": {"source": "a calculated one from the Alexandria database", "space_group": "I4/mmm", "cell": {"a": 4.013, "c": 13.879}, "sites": [["Fe", "2a", 0, 0, 0], ["Rh", "2b", 0, 0, 0.5], ["Rh", "8g", 0, 0.5, 0.1301], ["Ga", "4e", 0, 0, 0.2492]]}}, "values": {"formation_energy_eV_per_atom": -0.381, "energy_above_hull_meV_per_atom": 77, "cohesive_energy_eV_per_atom": 5.07, "band_gap_eV": 0.0, "states_at_fermi_level_per_eV_per_atom": 0.65, "unenhanced_sommerfeld_coefficient_mJ_per_K2_per_mol_of_atoms": 1.52, "density_g_per_cm3": 10.84, "volume_Å3_per_atom": 13.59, "magnetic_order": "ferromagnetic", "kind_of_order_is_decided_in_this_method": false, "net_moment_μB_per_formula_unit": 4.62, "dimensions_of_bonding": 3, "is_polar": false, "nearest_neighbours_Å": {"Rh–Ga": 2.56, "Fe–Rh": 2.68, "Rh–Rh": 2.68}, "neighbours": {"Fe": "12 Rh (8 at 2.68 and 4 at 2.82 Å) [cuboctahedron]", "Rh1": "8 Rh at 2.68 Å and 4 Fe at 2.82 Å [cuboctahedron]", "Rh2": "4 Ga (2 at 2.56 and 2 at 2.58 Å), 2 Fe at 2.68 Å and 6 Rh (2 at 2.68 and 4 at 2.82 Å) [cuboctahedron]", "Ga": "8 Rh (4 at 2.56 and 4 at 2.58 Å) and 4 Ga at 2.82 Å [cuboctahedron]"}, "shortest_distances_of_other_pairs_Å": {"Fe–Ga": 3.4, "Fe–Fe": 3.99}, "lowest_mixture_of_other_formulas": [{"formula": "FeRh4Ga3", "space_group": "P4/mmm", "share_of_atoms": 0.5, "formation_energy_eV_per_atom": -0.642, "structure_is_from": "Alexandria"}, {"formula": "Rh2FeGa", "space_group": "Fm-3m", "share_of_atoms": 0.25, "formation_energy_eV_per_atom": -0.548, "structure_is_from": "the Materials Project"}, {"formula": "Rh", "share_of_atoms": 0.25}], "energy_above_that_mixture_meV_per_atom": 77}, "notes_on_the_results": {"notes": ["The magnetic order is undecided, since the lowest states are too close to rank with confidence."]}, "run_times": {"relaxation_and_ground_state": ["The learned potential PET-OMat, first guess at the structure, which DFT may not use (8 atoms): 10 s on 4 vCPUs (AMD EPYC).", "r²SCAN single point, 9 runs: from 8 s (8 atoms, 100 k-points, spin-polarised) to 28 s (8 atoms, 784 k-points, spin-polarised) on 4 vCPUs (AMD EPYC), summing to 2.2 min.", "r²SCAN single point, 5 runs (spin-polarised): from 8 s (16 atoms, 200 k-points, light settings) to 29 s (32 atoms, 196 k-points) on 16 vCPUs (AMD EPYC), summing to 82 s.", "r²SCAN relaxation, 4 runs (spin-polarised): from 10 s (8 atoms, 400 k-points, 5 steps) to 29 s (32 atoms, 98 k-points, 4 steps) on 16 vCPUs (AMD EPYC), summing to 75 s.", "r²SCAN single point with band energies (8 atoms, 784 k-points, bands at 184 k-points, spin-polarised): 14 s on 16 vCPUs (AMD EPYC).", "Together these used 55 vCPU-minutes."]}}